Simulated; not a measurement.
{"formula": "BaCF", "space_group": "C2/m", "property": "surface energy and band edges", "of": {"face": "(2 0 -1)", "termination": "F, with C at 0.41 Å beneath it as cut"}, "method": {"name": "r²SCAN on a slab, with HSE06 for the band edges that are marked so", "program": "dft", "known_error": "In our tests on ten faces, ionisation energies were on average 0.4 eV off in HSE06 and 0.8 in r²SCAN, and up to 1.1 and 1.7 too low (MgO), and seven faces' affinities 0.3 and 0.4 eV off on average, and up to 0.9 and 1.2; the surface energy is untested."}, "notes": ["The band edges are the crystal's own, and leave out the face's states in the gap.", "The cut breaks 5.5 Ba–C (2.95 Å) and 5.5 Ba–F (2.74 Å) bonds per nm², for the two new faces together.", "The slab is bare and stoichiometric. A learned potential (PET-OMat) chose its cut and starting positions, from which r²SCAN relaxed it, with its middle held. A reconstruction may have been missed.", "The remaining notes are on the crystal's structure and ground state.", "The gap in r²SCAN is typically 20 to 30% too narrow, by our tests."], "structure": {"cell": {"a": 7.715, "b": 4.382, "c": 7.659, "beta": 94.78}, "sites": [["Ba", "4i", 0.1488, 0, 0.2665], ["C", "4i", 0.4602, 0, 0.068], ["F", "4i", 0.176, 0, 0.6139]], "relaxed_in": "r²SCAN", "starting_structure": "a calculated one from the Alexandria database", "slab": {"atoms": 36, "thickness_A": 21.3, "surface_cell": {"a": 4.38, "b": 8.57, "gamma": 75.2}}}, "values": {"surface_energy_J_per_m2": 0.35, "ionisation_energy_eV": 5.27, "electron_affinity_eV": 1.69, "ionisation_energy_hse06_eV": 5.94, "electron_affinity_hse06_eV": 1.34, "gap_at_face_eV": 3.3, "filled_surface_states_above_valence_top_eV": 0.28, "tensile_surface_stress_averaged_over_directions_N_per_m": 0.4, "outer_atoms_move_out_from_slab_middle_A": {"F": -0.19}}, "ground_state": {"method": "r²SCAN", "program": "dft", "energy_above_hull_meV_per_atom": 28, "magnetic_order": "none"}, "run_times": {"this_property": ["The learned potential PET-OMat, first guess at the structure, which DFT may not use (6 atoms): 16 s on 4 vCPUs (Intel Xeon).", "The learned potential PET-OMat, screening and relaxations of candidate slabs, 3 runs (at most 128 atoms): from 35 s (1 face) to 3.1 min (13 faces) on 16 vCPUs (AMD EPYC), summing to 4.8 min.", "r²SCAN relaxation in a fixed cell, 5 runs (cell with vacuum): from 6 s (18 atoms, 16 k-points, 2 steps) to 23 s (30 atoms, 8 k-points, 8 steps) on 16 vCPUs (AMD EPYC), summing to 78 s.", "r²SCAN relaxation in a fixed cell (12 atoms, 16 k-points, cell with vacuum, 6 steps): 19 s on 4 vCPUs (AMD EPYC).", "r²SCAN single point, 3 runs (15 k-points, cell with vacuum): from 12 s (30 atoms) to 21 s (42 atoms) on 16 vCPUs (AMD EPYC), summing to 49 s.", "r²SCAN single point, 9 runs: from 6 s (12 atoms, 9 k-points, cell with vacuum) to 27 s (24 atoms, 15 k-points, cell with vacuum) on 4 vCPUs (AMD EPYC), summing to 2.2 min.", "r²SCAN single point with band energies, 3 runs (cell with vacuum): from 12 s (18 atoms, 25 k-points, bands at 34 k-points) to 47 s (36 atoms, 15 k-points, bands at 32 k-points) on 16 vCPUs (AMD EPYC), summing to 1.7 min.", "r²SCAN single point with band energies, 2 runs (6 atoms, bands at 1 k-point): 4 s (64 k-points) and 6 s (50 k-points) on 4 vCPUs (AMD EPYC).", "HSE06 single point with band energies (6 atoms, 50 k-points, bands at 3 k-points): 8 s on 16 vCPUs (AMD EPYC).", "HSE06 single point, 3 runs (cell with vacuum): from 11 s (12 atoms, 9 k-points) to 43 s (24 atoms, 9 k-points) on 16 vCPUs, summing to 94 s.", "Together these used 2.9 vCPU-hours.", "These runs were for 3 cuts of its faces together."]}}